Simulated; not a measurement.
{"formula": "YScMg2", "space_group": "P4/mmm", "property": "optical response and colour of a metal", "method": {"name": "r²SCAN", "program": "dft", "known_error": "In our tests on 21 metals, its reflectance near 633 nm missed the measured one by 4 percentage points in the median, but by 19 to 28 in copper, TiN and AuAl₂, and in an earlier test by 38 in VN."}, "notes": ["The spectrum is that of independent particles, without local fields or spin–orbit coupling. The free electrons' damping isn't calculated, but taken as 0.1 eV. The transitions between bands are smeared by 0.1 eV, and their lifetimes, which would smooth peaks and dips, are left out.", "A reflectance is a flat surface's at normal incidence, and the colour is that of its mirror reflection in daylight. They and ε are means over polarisations. The film is free-standing and has that mean ε, and the sunlight is AM1.5G. The sphere is far smaller than the wavelength, and a value for a range is a mean over photon energy.", "These are the figures of the magnetic order that is given, and can change much with that order. The plasma energy and colour can be far off if the moments are false.", "The lowest plasmon is taken as the first energy at which ε₁ rises through zero with an ε₂ under 2, or under 5 if that zero is sharp. The strongest peak of energy loss can lie far higher. Over 8 eV ε₁ often grazes zero, so the plasmon can be many eV wide, and another zero could have counted. Its energy hasn't been tested against measurement."], "caution": "The crystal's structure or ground state is in some doubt; see the notes after the results.", "values": {"unscreened_plasma_energy_of_free_electrons_eV": 3.79, "least_unscreened_plasma_energy_over_polarisations_eV": 3.64, "polarisation_of_plasmon_and_onset": "none, as they are those of the mean ε", "lowest_plasmon_eV": 11.62, "interband_onset_eV": null, "reflectance_percent": {"450 nm": 57, "550 nm": 53, "633 nm": 56, "650 nm": 56}, "permittivity_at_633_nm": {"ε1": -3.7, "ε2": 17}, "interband_ε2": {"0.5 eV": 35, "0.75 eV": 21, "1 eV": 16, "1.25 eV": 19, "1.5 eV": 21, "2 eV": 16, "3 eV": 7.6, "5 eV": 6.7}, "plasmonic_quality_−ε1/ε2_at_633_nm": 0.21, "colour_CIELAB": {"L*": 79, "a*": 3, "b*": -2, "C*": 3}, "sunlight_absorbed_by_an_opaque_piece_percent": 43, "daylight_through_a_10_nm_film_percent": 29, "width_of_hyperbolic_range_eV": 0.0, "absorption_of_a_small_sphere_in_water_um2_per_um3": {"400 to 700 nm": 22, "700 to 1350 nm": 7.0}, "mean_interband_ε2_from_800_to_2500_nm": 21}, "structure": {"cell": {"a": 3.7, "c": 7.458}, "sites": [["Y", "1a", 0, 0, 0], ["Sc", "1b", 0, 0, 0.5], ["Mg", "2h", 0.5, 0.5, 0.2699]], "relaxed_in": "r²SCAN", "starting_structure": "a calculated one from the Alexandria database"}, "ground_state": {"method": "r²SCAN", "program": "dft", "energy_above_hull_meV_per_atom": 12, "magnetic_order": "ferromagnetic", "kind_of_order_is_decided_in_this_method": false}, "notes_on_the_results": {"notes": ["The free electrons' plasma energy is 3.79 eV (3.9 across c and 3.6 along c). The mean ε₁ first rises through zero at 1.11 eV, but with an ε₂ of 17 that is too damped to count as a plasmon. The lowest zero that is sharp, or has little loss, is the plasmon at 11.62 eV. By axis, the lowest plasmons are: 4.03 eV (a zero at 1.11 eV is too damped) across c and none under 8 eV (a zero at 1.13 eV is too damped) along c.", "Up to 8 eV, the mean ε₂ of the transitions between bands has local peaks of 22 at 1.4 eV and 7.2 at 5.8 eV. It is already over 1 at 0.3 eV, the lowest energy that is looked at, so no onset is given. A clear window, in which it stays under 1 just above the plasmon, is looked for only where the plasmon lies under 5 eV.", "Between 0.5 and 5 eV, a small sphere of it in water absorbs with its most prominent peak at 3.88 eV, where its cross-section for each volume is 83 μm² per μm³ and ε is −1.5 + 3.7i. The sphere's plasmon needs ε₁ near −3.5 and a small ε₂.", "From 4.70 eV to 5.18 eV, ε₁ is negative for one polarisation and positive for another, and that is the widest of several such stretches. But to count as hyperbolic it has to be larger in size than ε₂ in both, and no such range is 0.05 eV wide. Within that stretch it comes nearest at 4.97 eV, where ε is −1.9 + 6.7i across c and 2.0 + 6.8i along c.", "The remaining notes are on the crystal's structure and ground state.", "The magnetic order is undecided, since the lowest states are too close to rank with confidence. DFT often gives a metal weak moments that the real one lacks, so this one's may not be real."]}, "run_times": {"this_property": ["r²SCAN single point with independent-particle optics (4 atoms, 2,400 k-points, 600-point k-mesh for the optics, 62 bands, k·p interpolation between the k-points, spin-polarised): 98 s on 4 vCPUs (AMD EPYC)."]}}